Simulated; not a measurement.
{"formula": "Li4UO5", "space_group": "I4/m", "property": "point defect", "of": {"defect": "O vacancy", "site": ["O", "8h", 0.0868, 0.7112, 0]}, "method": {"name": "r²SCAN supercell at one k-point, searched from several starting structures in PBEsol, corrected for its size, and set against HSE06's band edges", "program": "VASP 6.6.1, with our DFT code for the band edges and the permittivity, our DFT code for the search for higher spins, and pydefect 0.10.1 for the correction", "known_error": "Seven anion vacancies' levels were 0.6 eV from measured ones on average; formation energies were 0.5 eV off for Schottky and Frenkel pairs, nearly all in halides, and a like calculation of neutral oxygen vacancies was 0.8 eV off."}, "notes": ["The remaining notes are on the crystal's structure and ground state.", "Where empty 5f levels set the gap, that in r²SCAN can be far narrower than a hybrid functional's, and we haven't tested it against measurement.", "With spin–orbit coupling a gap in r²SCAN is usually too narrow, so it needn't be nearer the real one than the gap without."], "caution": "Some of these results are doubtful; see the notes after them.", "structure": {"cell": {"a": 6.689, "c": 4.44}, "sites": [["Li", "8h", 0.1854, 0.4191, 0], ["U", "2a", 0, 0, 0], ["O", "2b", 0, 0, 0.5], ["O", "8h", 0.0868, 0.7112, 0]], "relaxed_in": "r²SCAN", "starting_structure": "a calculated one from the Materials Project"}, "values": {"host_band_gap_eV": 4.03, "stable_charges": null, "transition_levels": [{"charges": "+2/+1", "above_valence_band_eV": 2.1, "below_conduction_band_eV": 1.93}, {"charges": "+1/0", "above_valence_band_eV": null, "below_conduction_band_eV": null}], "formation_energy_with_fermi_level_at_valence_band_top_eV": {"+2": -3.45, "+1": -1.35, "0": null}, "formation_energy_with_fermi_level_in_mid_gap_eV": 0.59, "growth_for_these_energies": {"favours_the_defect": "most", "chemical_potentials_from_elements_at_0_K_eV": {"O": -2.92}, "in_equilibrium_with": ["solid Li₆UO₆ from the Materials Project", "solid Li₃UO₄ from the Materials Project"]}, "opposite_growth": {"chemical_potentials_from_elements_at_0_K_eV": {"O": -1.1}, "in_equilibrium_with": ["O₂ gas at 1000 K and 1 bar"], "adds_to_formation_energy_eV": 1.82}, "unpaired_electrons": {"+2": 0, "+1": 1, "0": null}, "capture_of_a_carrier": {"charge_before": 1, "captures": "hole", "zero_phonon_line_eV": 2.1, "relaxation_energy_eV": 0.85, "mean_phonon_energy_meV": 84, "huang_rhys_factor": 10.1, "classical_barrier_to_nonradiative_capture_eV": 0.46, "emission_peak_if_radiative_eV": 1.25, "emission_width_at_300_K_eV": 0.65}}, "ground_state": {"method": "r²SCAN", "program": "our DFT code", "energy_above_hull_meV_per_atom": 0, "magnetic_order": "none"}, "notes_on_the_results": {"notes": ["Charges from +2 to 0 were calculated, in a supercell of 80 atoms whose images lie 9.5 Å apart. There, at one mean-value k-point, away from Γ, VASP relaxed six defect structures with PBEsol, and then, with r²SCAN, the best at each charge that the defect held. A relaxation stops, often at its first step in the second functional, once it is predicted to gain under 4 meV more in the first or 8 meV in the second, and that gain is counted. One that runs out of steps may have up to 50 meV left. The size correction (after Kumagai and Oba) uses a static permittivity of 13 to 22 by axis. Of two sites it is on the one that is lowest at a charge of +2, by 1.05 eV in PBEsol. Its other charges were started only there, and on another site its levels may differ.", "Aligned by the mean electrostatic potential, HSE06's valence-band top lies 0.79 eV below r²SCAN's, and its conduction-band bottom 0.89 eV above r²SCAN's, whose gap is 2.36 eV with the supercell's settings. These values leave out spin–orbit coupling, which narrows the ground state's gap by 0.42 eV. Unless it is said below, a deep level stays put while those edges move, so its depth changes by that edge's shift.", "It isn't clear whether one of its orbitals shifts with a band edge from r²SCAN to HSE06, which leaves its donor level and its acceptor level unsettled.", "At a charge of +2, its 5 nearest Li (at first 2.02 to 2.33 Å away) move about 0.3 Å outwards, and its nearest U (at first 2.02 Å away) moves by under 0.05 Å on average. At a charge of +1, with one unpaired electron and 89% of the atoms' spin on one U, its 5 nearest Li (at first 2.02 to 2.33 Å away) move about 0.3 Å outwards, and its nearest U (at first 2.02 Å away) moves about 0.05 Å inwards. At a charge of 0, its 5 nearest Li (at first 2.02 to 2.33 Å away) move about 0.3 Å outwards, and its nearest U (at first 2.02 Å away) moves by under 0.05 Å on average.", "Where a closed shell's last filled and first empty orbitals lay close in energy and were at least partly localised, our DFT code relaxed it in r²SCAN both without spin and as a triplet. For the charge of 0, where they lay 0.01 eV apart, the triplet puts an electron into the conduction band, and so isn't counted as a state of the defect; its total energy is 0.72 eV lower than the closed shell's. With the true, wider gap the defect might hold such a triplet, so the spin at 0 is unsure in r²SCAN. No state with opposed spins and no net moment was sought.", "For the charge of 0 the higher spin is passed over only for how its spread carriers are counted. With the true, wider gap the defect might hold them otherwise than in r²SCAN, and that spin might then be the lower. So the energy at a charge of 0 turns on that, and isn't settled. That leaves the list of stable charges and the level (+1/0) unsettled.", "At a charge of +1 the defect can capture a hole from the valence-band top, which frees 2.10 eV. The atoms then move, by 0.9 amu^½ Å in mass-weighted distance, and give 0.85 eV to phonons, so the emission peaks at 1.25 eV. Of that relaxation, 0.34 eV is the correction for the cell's size, mostly for the ions' polarisation beyond it. The motion and its forces are only those within the cell. By the forces that set off that motion, the phonons' mean energy is 84 meV, and so the Huang–Rhys factor is 10. That makes the band 0.63 eV wide at half its height in the cold, and 0.65 eV at 300 K. The two states' parabolas cross 0.46 eV up, which is the classical barrier to capture without light. Any error in HSE06's gap passes into these energies. Stiff modes rule the phonons' mean energy, so the Huang–Rhys factor is a lower bound. The hole is taken from its band's edge, though by this method it first traps itself in this crystal, by 0.39 eV, which would lower the zero-phonon line by as much. In our tests in GaN, this method's emission peaks were 0.15 to 0.9 eV too low.", "Much of the conduction-band bottom lies on U, whose 5f levels r²SCAN misplaces, so the defect's levels are less sure than usual. No run was made at a negative charge, since the search stops where PBEsol shows no level of the defect's own for more electrons, so such a state isn't ruled out.", "These numbers aren't settled, and are only for information. The charges that came out stable are +2, +1 and 0. With the Fermi level at the valence-band top, the formation energy came out at 2.30 eV at a charge of 0. Counted from the valence-band top, the runs put the level (+1/0) at 3.65 eV.", "O₂ is taken as no richer than at 1000 K and 1 bar, and all else is at 0 K. With the Fermi level less than 1.72 eV above the valence-band top its energy is below zero, so it would form until it had pushed the Fermi level back.", "HSE06 often makes so wide a gap too narrow, by a few tenths of an eV or, in the widest, by over 2 eV, so levels may lie further from one edge or both than is given, and one just inside the true gap may be missed. The edges' error also passes into the formation energies of charged states, and of those with a shallow or localised carrier.", "The remaining notes are on the crystal's structure and ground state.", "Learned potentials relaxed some other structures of this formula and put them higher, and DFT didn't calculate them, so one may still be lower."]}, "run_times": {"this_property": ["Our DFT code, r²SCAN single point (10 atoms, 96 k-points): 4 s on 4 vCPUs (AMD EPYC).", "Our DFT code, HSE06 single point with band energies (10 atoms, 5×5×5 k-mesh, bands at 5 k-points): 42 s on 16 vCPUs (AMD EPYC).", "Our DFT code, r²SCAN single point with band energies (10 atoms, 7×7×7 k-mesh, bands at 4 k-points): 9 s on 4 vCPUs (AMD EPYC).", "Our DFT code, r²SCAN DFPT Γ-point phonons, permittivity and Born charges with their ground state (10 atoms, 160 k-points, 640-point k-mesh for the field's response in a reduced basis, 1,024-point k-mesh for the sum of the electric susceptibility): 1.9 min on 16 vCPUs (AMD EPYC).", "pydefect, finite-size charge corrections, 8 runs: 2 to 3 s each on 4 vCPUs, summing to 20 s.", "Our DFT code, r²SCAN relaxation of a supercell's atoms, to compare its spins, 2 runs (79 atoms, 1 k-point): 42 s (2 steps) and 8.0 min (spin-polarised, 4 steps) on 4 vCPUs (Intel Xeon).", "Its runs, timed or not, include those on the perfect crystal, and any on an element, but not those behind its hull of competing phases."]}}